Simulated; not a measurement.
{"step": "Ti(C6H6)* → Ti(cyclo[CCHCHCHCHCH])* + H*", "abbreviations": {"C6H6": "benzene, C6H6"}, "face": "C49-TiSi₂(021)", "about": "Part of a network of reactions for the thermal atomic layer deposition of TiSi2 on itself. The slab was cut from the crystal at rev-vdW-DF2's lattice (a = 3.537, b = 13.585, c = 3.572 Å), and is 8.6 Å thick, with its lowest 56% of atoms held and Si outermost. In rev-vdW-DF2 it had the lowest surface energy, by only 0.1%, of 34 endings of 9 low-index faces that aren't polar, each in its smallest cell, at chemical potentials midway between those of the film's equilibria with its two neighbouring solids. In rev-vdW-DF2's tests of this slab with Cl, CO and an adatom, a finer k-mesh than the energies' moved an energy of adsorption by up to 0.010 eV (0.7%), a wider cell (where the site was the same) by 0.01 eV (0.8%), and more held layers by 0.04 eV (3.3%), where the percentages are of those energies' mean size. By rev-vdW-DF2's static energies this ending would take up more Si even at the film's Si-poor limit, so a lone fragment here binds to a face that would probably be partly covered. The solid TiSi2 of a cycle's reactions is the usual form, against which this one's static energy is -0.015 eV an atom in rev-vdW-DF2. The film is taken to be this form of the crystal, though it may grow in another, or be amorphous.", "method": "Plane-wave PAW DFT in our DFT code. rev-vdW-DF2 made the structures and vibrations, from starts that learned potentials proposed, and r²SCAN+rVV10, optB88-vdW and RPBE are single points on those structures. optB88-vdW is close kin to rev-vdW-DF2, so their agreement shows little, and RPBE has no dispersion, so it binds large fragments too weakly. A star marks what is adsorbed. Each fragment is alone in its cell on a clean face, where a film that grows is crowded and rough. Energies are electronic, with no zero-point energy unless they say so. The slab is Ti30Si60, with its lowest 50 atoms held, in a cell of 1.36 nm² by 25 Å, with a dipole correction. Its k-mesh is 2×2 shifted for structures and 3×3 for energies, which are extrapolated from a Gaussian smearing of 0.2 eV. Each energy had a search for lower electronic states. rev-vdW-DF2's also tested for a magnet, and the other methods have spin only where it found one. Wavenumbers are with the slab held still, so by the reduced mass the stretch of a bond to one of its atoms is too low, by up to about half where that atom is much the lighter. Reactants and products are each at their lowest found, and apart, from runs that aren't among those timed here. Atoms count as bonded within 1.22 times the sum of their covalent radii plus 0.1 Å, and hollows of different stacking aren't told apart.", "search": "The learned potential PET-MAD began 18 scans and 40 guesses with the bonds half made, and refined the lowest, which it also tried at 24 other places. Another learned potential climbed from 32 copies of the lowest tops. DFT tried 3 of the lowest paths, and a lower one may exist. Moves between sites and conformers are taken to be faster than the step. One calculator jumped between all these structures, which is the likely cause of any warning on its trajectory's energy.", "known_errors": ["Against 15 barriers of small molecules on Ru, Rh, Ir and NiAl, derived from measurements (three are those of functionals that match molecular beams, one of them RPBE), the mean absolute error was 0.41 eV (46% of the mean size) in rev-vdW-DF2, 0.50 (55%) in r²SCAN+rVV10, 0.35 (39%) in optB88-vdW and 0.16 (18%) in RPBE. On average rev-vdW-DF2 put the 7 from the gas 0.56 eV (77%) too low, the 5 splittings on the surface 0.29 eV (31%) too low and the 3 recombinations 0.28 eV (22%) too high. In rev-vdW-DF2, 29 differences between them of over 0.2 eV (0.87 on average) were 58% off, and 86% had the right sign. So rev-vdW-DF2 missed our pass mark (0.2 eV and 25%, with differences under 50% off and 85% right in sign). RPBE met it. Trends between faces are barely tested. No measured case had a halogen, a precursor or a large ligand, or was on Mo or a silicide.", "In all 26 whole reactions that were checked against tabulated enthalpies (of metal halides, carbonyls and RuO₄), all four methods put the way from the gaseous precursor to the film too far uphill, by a mean 1.6 to 1.9 eV a molecule (47% to 57% of the mean size). Their spread doesn't show this error, and how it's shared among the steps is unknown.", "A random 162 steps were searched again on PET-MAD alone, about three times as hard and from another seed. In rev-vdW-DF2 its top was over 0.1 eV lower (about 14% of a typical barrier) in 24, and that much higher in 11. Only 10 of the lower ones were converged saddles that lead to the products, and those were at most 0.5 eV lower.", "As a test of the program alone, VASP made r²SCAN+rVV10 single points on the same structures for 1099 steps of smaller fragments without spin. Its barriers differed from our DFT code's by a mean 0.004 eV (0.6% of their mean size), and by at most 0.03."], "outcome": "The top is a saddle that was converged on DFT's forces, with a negative curvature along its mode. DFT relaxations from its two sides gave the structures before and after it. Those could stop at 0.05 eV/Å, so either may be a shelf and no true minimum.", "top_above_the_reactants_eV": {"rev-vdW-DF2": 2.0, "r²SCAN+rVV10": 2.1, "optB88-vdW": 2.09, "RPBE": 2.14, "range": "0.14 eV, 7% of their mean size (0.10 eV without RPBE)"}, "reaction_energy_eV": {"rev-vdW-DF2": 0.39, "r²SCAN+rVV10": 0.36, "optB88-vdW": 0.42, "RPBE": 0.51, "range": "0.15 eV, 36% of their mean size (0.06 eV without RPBE)", "signs": "agree"}, "rates": {"about": "By transition-state theory, at kT/h over the highest in free energy of the top and the two sides, with no tunnelling, diffusion or count of equivalent paths. Where two fragments meet, a constant is per site, and is to be multiplied by both coverages. The adsorbate's atoms vibrate harmonically on a rigid slab, with imaginary modes and those under 50 cm⁻¹ raised to that, which understates the entropy of what is loosely bound.", "°C": [200, 300, 400], "forward": {"rev-vdW-DF2_zero_point_change_to_the_top_eV": -0.21, "rev-vdW-DF2_prefactor_over_the_top_at_300_°C_per_s": "1.7e+12", "log10_rate_constant_per_s": {"rev-vdW-DF2": [-6.8, -3.5, -1.1], "r²SCAN+rVV10": [-7.9, -4.3, -1.8], "optB88-vdW": [-7.8, -4.2, -1.7], "RPBE": [-8.4, -4.7, -2.1], "range": [1.6, 1.2, 1.0], "range_without_RPBE": [1.1, 0.8, 0.7]}}, "backward": {"rev-vdW-DF2_zero_point_change_to_the_top_eV": -0.08, "rev-vdW-DF2_prefactor_over_the_top_at_300_°C_per_s": "9.9e+12", "log10_rate_constant_per_s": {"rev-vdW-DF2": [-3.3, -0.4, 1.6], "r²SCAN+rVV10": [-4.7, -1.6, 0.6], "optB88-vdW": [-3.9, -0.9, 1.2], "RPBE": [-3.6, -0.6, 1.4], "range": [1.4, 1.2, 1.0], "range_without_RPBE": [1.4, 1.2, 1.0]}}}, "in_rev-vdW-DF2": {"apart": {"Ti(C6H6)*": "Ti to 4 Si and 2 Ti", "Ti(cyclo[CCHCHCHCHCH])*": "Ti to 4 Si and 2 Ti; C to 1 Si", "H*": "H to 1 Si"}, "along_the_path": {"before": {"eV_against_the_top_on_the_structures_mesh": -1.97, "parting_C2–H3_Å": 1.09, "bonded": "Ti to 4 Si and 2 Ti"}, "top": {"eV_against_the_top_on_the_structures_mesh": 0.0, "parting_C2–H3_Å": 1.62, "bonded": "Ti to 4 Si and 2 Ti; C to 1 Si; H to 1 Si"}, "after": {"eV_against_the_top_on_the_structures_mesh": -0.98, "parting_C2–H3_Å": 3.13, "bonded": "Ti to 4 Si and 2 Ti; C to 1 Si; H to 1 Si"}}, "at_the_top": {"bonds_to_the_slab_Å": {"Ti1–Si(s)": [2.49, 2.52, 2.65, 3.04], "Ti1–Ti(s)": [2.86, 2.97], "C2–Si(s)": [2.04], "H3–Si(s)": [1.8]}, "own_bonds_Å": {"Ti1–C2": 2.24, "Ti1–C4": 2.42, "C2–C4": 1.46, "Ti1–C6": 2.45, "C4–C6": 1.4, "Ti1–C8": 2.36, "C6–C8": 1.42, "Ti1–C10": 2.38, "C8–C10": 1.42, "Ti1–C12": 2.32, "C2–C12": 1.45, "C10–C12": 1.4}, "bader_charge_e": 0.14, "bader_charges_e": {"Ti1": 1.14, "C2": -0.62, "C4": -0.12, "C6": -0.09, "C8": -0.15, "C10": -0.09, "C12": -0.12}, "work_function_eV": {"clean": 4.95, "with_it": 4.31}, "d_band_centre_of_the_bonded_atoms_when_clean_eV": 1.01, "largest_move_of_a_slab_atom_Å": 0.32, "wavenumbers_cm-1": "1337i 70 105 141 179 192 215 305 325 372 420 453 578 597 636 748 827 831 854 887 912 925 939 979 987 1043 1124 1149 1240 1315 1391 1395 1440 1487 3053 3060 3086 3089 3125", "structure_Å": "Ti1 0.00 0.00 0.70; C2 -2.01 -0.23 1.65; H3 -3.33 -1.09 1.28; C4 -1.62 1.09 2.13; H5 -2.26 1.95 1.90; C6 -0.38 1.30 2.74; H7 -0.05 2.31 2.95; C8 0.50 0.21 3.00; H9 1.48 0.38 3.43; C10 0.01 -1.11 2.80; H11 0.63 -1.97 3.09; C12 -1.21 -1.33 2.16; H13 -1.54 -2.35 1.96; Si(s) -0.15 -0.34 -1.93; Ti(s) 2.37 -0.16 -1.09; Ti(s) -0.39 2.21 -1.08; Si(s) 0.72 -2.19 -0.31; Si(s) -2.26 0.10 -0.34; Si(s) 2.00 2.19 0.05; Si(s) -4.18 -2.23 0.17"}}, "run_times": ["a search for a fragment's poses with the learned potential PET-MAD (103 atoms): 704 s on 16 vCPUs (AMD EPYC).", "a search for a step's saddles with the learned potential PET-MAD (103 atoms): 616 s on 16 vCPUs (Intel Xeon).", "rev-vdW-DF2 search for a saddle and its ends in our DFT code, with the learned potential PET-MAD choosing the steps, 2 runs (103 atoms): 571 to 730 s each on 16 vCPUs (AMD EPYC).", "rev-vdW-DF2 relaxation of a slab in our DFT code (90 atoms): 52 s on 16 vCPUs (Intel Xeon).", "rev-vdW-DF2 single point on a slab in our DFT code, with a search for lower electronic states, 3 runs (90 to 103 atoms): 31 to 446 s each on 16 vCPUs (AMD EPYC, Intel Xeon).", "r²SCAN+rVV10 single point on a slab in our DFT code, with a search for lower electronic states, 2 runs (90 to 103 atoms): 119 to 266 s each on 16 vCPUs (AMD EPYC).", "optB88-vdW single point on a slab in our DFT code, with a search for lower electronic states, 2 runs (90 to 103 atoms): 33 to 59 s each on 16 vCPUs (AMD EPYC).", "RPBE single point on a slab in our DFT code, with a search for lower electronic states, 2 runs (90 to 103 atoms): 44 to 154 s each on 16 vCPUs (AMD EPYC, Intel Xeon).", "searches for saddles and their ends with a learned potential, and not DFT (103 atoms): 18 s on one shared H100.", "rev-vdW-DF2 force constants of an adsorbate by finite differences in our DFT code, 3 runs (103 atoms): 354 to 544 s each on 16 vCPUs (AMD EPYC)."]}